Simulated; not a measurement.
{"formula": "Hf3CuGa3", "space_group": "C2/m", "property": "electric field gradients and quadrupole couplings", "method": {"name": "r²SCAN", "program": "dft", "known_error": "In our tests on 74 crystals, 83 quadrupole couplings of various elements lay typically 10% from the measured ones, and within 25% four times in five, though small ones can be far off."}, "notes": ["The gradients are for atoms at rest. Vzz is the tensor's principal value of largest size. A coupling is the size of eQVzz/h, for the isotope's tabulated quadrupole moment Q (Stone, IAEA, INDC(NDS)-0833, 2021). A site's number counts its element's sites in the structure's order.", "Spin–orbit coupling is left out, which can move the gradients at and beside Hf. In our tests it moved some heavy elements' by next to nothing, and Bi's in Bi₂Se₃ by over half."], "caution": "Some of these results are doubtful; see the notes after them.", "structure": {"cell": {"a": 9.98, "b": 3.964, "c": 13.033, "beta": 109.34}, "sites": [["Hf", "4i", 0.0228, 0, 0.3756], ["Hf", "4i", 0.1064, 0, 0.9209], ["Hf", "4i", 0.2403, 0, 0.2243], ["Cu", "4i", 0.2629, 0, 0.6089], ["Ga", "4i", 0.3657, 0, 0.455], ["Ga", "4i", 0.3836, 0, 0.926], ["Ga", "4i", 0.4755, 0, 0.7693]], "relaxed_in": "r²SCAN", "starting_structure": "a calculated one from the Alexandria database"}, "values": {"sites": {"Hf1": {"Vzz_1e21_V_per_m2": -10.1, "asymmetry": 0.44, "isotope": "177Hf", "quadrupole_coupling_size_MHz": 821, "highest_NQR_line_MHz": 172}, "Hf2": {"Vzz_1e21_V_per_m2": 8.72, "asymmetry": 0.4, "isotope": "177Hf", "quadrupole_coupling_size_MHz": 711, "highest_NQR_line_MHz": 150}, "Hf3": {"Vzz_1e21_V_per_m2": 10.2, "asymmetry": 0.53, "isotope": "177Hf", "quadrupole_coupling_size_MHz": 835, "highest_NQR_line_MHz": 174}, "Cu": {"Vzz_1e21_V_per_m2": 2.41, "asymmetry": 0.0, "Vzz_axis": "at 76° to its shortest bond (to Ga)", "isotope": "63Cu", "quadrupole_coupling_size_MHz": 12.8, "highest_NQR_line_MHz": 6.4}, "Ga1": {"Vzz_1e21_V_per_m2": 6.04, "asymmetry": 0.18, "isotope": "69Ga", "quadrupole_coupling_size_MHz": 25.0, "highest_NQR_line_MHz": 12.6}, "Ga2": {"Vzz_1e21_V_per_m2": -2.16, "asymmetry": 0.94, "isotope": "69Ga", "quadrupole_coupling_size_MHz": 8.95, "highest_NQR_line_MHz": 5.09}, "Ga3": {"Vzz_1e21_V_per_m2": 3.66, "asymmetry": 0.66, "isotope": "69Ga", "quadrupole_coupling_size_MHz": 15.1, "highest_NQR_line_MHz": 8.09}}}, "ground_state": {"method": "r²SCAN", "program": "dft", "energy_above_hull_meV_per_atom": 22, "magnetic_order": "none"}, "notes_on_the_results": {"notes": ["By Löwdin's projections, Cu's d orbitals hold 9.64 electrons, and dxy + dx²−y² − (dxz + dyz)/2 − dz² is −0.02, with z along the axis of Vzz. These counts move charge from anions to cations, so they compare only between sites with like neighbours, and to about 0.03 electron. A positive imbalance makes Vzz more positive, but uneven p orbitals, which aren't counted, often outweigh it.", "At Hf1, Hf2, Hf3, Ga1, Ga2 and Ga3, a coarser mesh of k-points may change the gradient by up to a quarter, or by 0.04 × 10²¹ V/m² where it is small.", "Where the asymmetry is near 1, Vzz's sign and axis say little."]}, "run_times": {"this_property": ["r²SCAN single point with electric field gradients, 2 runs (14 atoms): 40 s (441 k-points) and 47 s (864 k-points) on 16 vCPUs.", "r²SCAN single point (14 atoms, 441 k-points): 41 s on 16 vCPUs (AMD EPYC).", "Together these used 34 vCPU-minutes."]}}